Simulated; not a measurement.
{"formula": "Rb5Pu2F12", "space_group": "C2/m", "property": "magnetic ground state among collinear orders", "method": {"name": "r²SCAN+U (U = 1 eV on Pu)", "program": "dft", "known_error": "Our tests don't give its error for the magnetic order of a compound of Np or Pu, and it can choose the wrong order, or give one to a crystal that really has none."}, "notes": ["The moments are spins alone, and a site's is that within a sphere whose radius is about 0.4 of its atom's shortest bond.", "The values with spin–orbit coupling rest on a further run, with no atom moved and the spins started along c. All the others leave it out. A small change in an actinide's spin doesn't show that the coupling matters little.", "The polarisation is averaged over about 0.1 eV.", "The moments on plutonium are the spins alone, without the orbital moment, which opposes the spin and is usually as large or larger. The real moments on plutonium, and their order, may be quite different, or they may vanish."], "caution": "Some of these results are doubtful; see the notes after them.", "structure": {"cell": {"a": 13.891, "b": 8.06, "c": 7.829, "beta": 120.55}, "sites": [["Rb", "2a", 0, 0, 0], ["Rb", "4i", 0.2677, 0, 0.5081], ["Rb", "4i", 0.2978, 0, 0.9786], ["Pu", "4h", 0, 0.2478, 0.5], ["F", "4i", 0.0749, 0, 0.6841], ["F", "4i", 0.4946, 0, 0.3363], ["F", "8j", 0.0836, 0.2124, 0.3194], ["F", "8j", 0.1867, 0.2906, 0.7335]], "relaxed_in": "r²SCAN+U (U = 1 eV on Pu)", "starting_structure": "a calculated one from the Alexandria database"}, "values": {"magnetic_order": "ferromagnetic", "kind_of_order_is_decided_in_this_method": false, "net_moment_μB_per_formula_unit": 9.0, "magnetisation_T": 0.28, "site_moments_μB": {"Pu": 3.99}, "spin_polarisation_at_fermi_level_percent": 100, "whole_band_gap_of_the_insulating_spin_eV": 6.14, "with_spin_orbit": {"sizes_of_spin_moments_μB": {"Pu": 3.84}, "net_spin_moment_μB_per_formula_unit": 8.71}, "without_it_on_the_same_k_points": {"sizes_of_spin_moments_μB": {"Pu": 3.99}, "net_spin_moment_μB_per_formula_unit": 9.0}, "list_of_orders": [{"order": "parallel spins", "energy_meV_per_magnetic_atom": 0}, {"order": "spins opposed in none of the Pu–Pu pairs at 3.99 Å, none at 4.07 Å, all at 6.95 Å and all at 7.37 Å", "energy_meV_per_magnetic_atom": 0.1}, {"order": "spins opposed in none of the Pu–Pu pairs at 3.99 Å, none at 4.07 Å, none at 6.95 Å and all at 7.37 Å", "energy_meV_per_magnetic_atom": 0.1}, {"order": "spins opposed in none of the Pu–Pu pairs at 3.99 Å, none at 4.07 Å, all at 6.95 Å and none at 7.37 Å", "energy_meV_per_magnetic_atom": 0.1}, {"order": "spins opposed in all of the Pu–Pu pairs at 3.99 Å, none at 4.07 Å, half at 6.95 Å and half at 7.37 Å", "energy_meV_per_magnetic_atom": 5.3}]}, "ground_state": {"method": "r²SCAN+U", "program": "dft", "energy_above_hull_meV_per_atom": 28}, "notes_on_the_results": {"notes": ["By their coarse meshes of k-points, the list's energies can be several meV off.", "The magnetic order is undecided, since the lowest states are too close to rank with confidence. One of them has opposed spins and no net moment, and the values are for another.", "This is the lowest state found from 11 collinear starts. The list's distances and energies, per Pu, are from rougher runs with fewer k-points, on the structure relaxed from parallel spins. With the full k-points, and relaxed only where that promised a gain, the best other state lies within 0.1 meV per Pu of it. The list leaves out further states, from +4.4 up.", "The electrons with a U may settle in several states, and this is the lowest that a search found in this cell. A run that starts from free atoms' orbitals, with high parallel spins, ends instead in another metallic state. That lies 3 meV per atom above the lowest state that a search of the orbitals finds, with both on a starting guess that a learned potential had relaxed and DFT hadn't.", "It is a half-metal, with its gap in the minority spin.", "The crystal comes out as a metal with its U, which suits insulators: a U favours moments, and an order of charges or orbitals that would open a gap can be missed."]}}